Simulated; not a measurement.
{"formula": "Ca2LaRuO6", "space_group": "P2_1/c", "property": "Bader charges", "method": {"name": "r²SCAN, with Bader's analysis of the density", "program": "our DFT code", "known_error": "In our tests on over 100 crystals, our DFT code's and VASP's mean charges of an element differed by 0.01 e in the median, and by about 0.3 e at most, in perchlorates, where our DFT code's match a calculation with all the electrons."}, "notes": ["A Bader charge is not an oxidation state: in a salt it's usually smaller, and in an alloy it also counts how the atoms share the space.", "Our own script averages the atoms' charges, and gives any maximum of the density on a bond between two like atoms of a non-metal or metalloid to those atoms.", "The remaining notes are on the crystal's structure and ground state.", "r²SCAN can choose the wrong magnetic order, or give one to a crystal that really has none."], "caution": "The crystal's structure or ground state is in some doubt; see the notes after the results.", "structure": {"cell": {"a": 5.597, "b": 5.959, "c": 9.906, "beta": 124.62}, "sites": [["Ca", "4e", 0.2504, 0.0525, 0.736], ["La", "2a", 0, 0, 0], ["Ru", "2d", 0.5, 0, 0.5], ["O", "4e", 0.1571, 0.0733, 0.2791], ["O", "4e", 0.2567, 0.6701, 0.0454], ["O", "4e", 0.4196, 0.228, 0.0834]], "relaxed_in": "r²SCAN", "starting_structure": "a guess, made by putting other elements into a known structure and scaling its cell"}, "values": {"mean_charges_e": {"Ca": 1.59, "La": 2.1, "Ru": 2.15, "O": -1.24}, "mean_basin_volumes_Å3": {"Ca": 12.1, "La": 18.2, "Ru": 9.9, "O": 14.0}}, "ground_state": {"method": "r²SCAN", "program": "our DFT code", "energy_above_hull_meV_per_atom": 83, "magnetic_order": "antiferromagnetic"}, "notes_on_the_results": {"notes": ["The remaining notes are on the crystal's structure and ground state.", "The crystal lies 83 meV per atom above another structure of this formula, one from the Materials Project in space group Pc.", "Without a U, the gap in r²SCAN of a compound with moments on an open d shell can be several times too narrow.", "The ground state leaves out spin–orbit coupling, which is strong on Ru, and can change or remove the moments, and with them the order and any gap."]}, "run_times": {"this_property": ["Our DFT code, r²SCAN single point with Bader charges (40 atoms, 80 k-points, spin-polarised): 55 s on 16 vCPUs (AMD EPYC)."]}}